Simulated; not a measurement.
{"formula": "CsAg3Cl4", "space_group": "Cmmm", "property": "Bader charges", "method": {"name": "r²SCAN+rVV10, with Bader's analysis of the density", "program": "our DFT code", "known_error": "In our tests on over 100 crystals, our DFT code's and VASP's mean charges of an element differed by 0.01 e in the median, and by about 0.3 e at most, in perchlorates, where our DFT code's match a calculation with all the electrons."}, "notes": ["A Bader charge is not an oxidation state: in a salt it's usually smaller, and in an alloy it also counts how the atoms share the space.", "Our own script averages the atoms' charges, and gives any maximum of the density on a bond between two like atoms of a non-metal or metalloid to those atoms.", "The remaining notes are on the crystal's structure and ground state.", "r²SCAN+rVV10 puts Cu's and Ag's filled d levels too high, so such a compound's gap is typically 1 to 2 eV too narrow, and can close."], "structure": {"cell": {"a": 7.552, "b": 14.961, "c": 3.997}, "sites": [["Cs", "2a", 0, 0, 0], ["Ag", "2c", 0.5, 0, 0.5], ["Ag", "4j", 0, 0.2427, 0.5], ["Cl", "8q", 0.2365, 0.3708, 0.5]], "relaxed_in": "r²SCAN+rVV10", "starting_structure": "a calculated one from the Alexandria database"}, "values": {"mean_charges_e": {"Cs": 0.85, "Ag": 0.58, "Cl": -0.65}, "mean_basin_volumes_Å3": {"Cs": 33.5, "Ag": 25.1, "Cl": 29.2}}, "ground_state": {"method": "r²SCAN+rVV10", "program": "our DFT code", "energy_above_hull_meV_per_atom": 130, "magnetic_order": "none"}, "run_times": {"this_property": ["Our DFT code, r²SCAN+rVV10 single point with Bader charges (8 atoms, 168 k-points): 8 s on 4 vCPUs (AMD EPYC)."]}}